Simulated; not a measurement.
{"formula": "YbMn4Al8", "space_group": "I4/mmm", "property": "orbital make-up of the electronic states", "method": {"name": "r²SCAN, with Löwdin's projections of the states", "program": "our DFT code", "known_error": "In our tests on 61 crystals, our DFT code and VASP agreed within 0.05 eV on a centre and 1 point on a share nine times in ten, but another choice of orbitals often changes a share by 10 to 60% of itself, and typically moves a centre by 0.1 eV, or by 0.3 for an early metal's d and 0.7 for a metal's p."}, "notes": ["Our DFT code projects the states on free atoms' orbitals, made orthogonal by Löwdin's method, and our own script averages over energy, so counts and shares are approximate.", "A shell's centre is the mean energy of the middle 80% of its filled states, over all its element's atoms, and its marks are the means around their 10% and 90% points. Its count includes its share of the bonds, so a formally empty shell has one too.", "Energies are from the Fermi level, and states are counted down to −12 eV, or −17 for Yb 5d and Al 3p. A shell may have gaps between its marks, so its centre is a mean and needn't be a level. Weight in a distant band can pull a mark far out, and the centre too.", "Densities of states are of both spins, and are converged to about 5%, except beside narrow peaks and in dips. Those at the Fermi level are averaged over about 0.1 eV, so beside a steep edge they take in its tail.", "The rest of the states lies in shells that aren't named, such as most elements' outer s, or in no orbital, as between the atoms. Most metals' empty p shells aren't projected on, so their neighbours' counts and shares take in part of that weight.", "The d shell of Yb is wide enough to take in part of the neighbours' states, so its weight in the filled states and at the Fermi level can be too high.", "These states are calculated without spin–orbit coupling, which would split Yb 4f.", "The remaining notes are on the crystal's structure and ground state.", "r²SCAN binds trivalent Yb too weakly, by about 0.6 eV for each Yb atom beyond its usual error, and divalent YbCl₂ by 0.4, in our tests against measurement. It also puts Yb's filled 4f levels too high, which narrows the gap of a compound of divalent Yb or closes it.", "r²SCAN can give a metal moments that are too large, or that the real one lacks, and can choose the wrong order."], "caution": "The crystal's structure or ground state is in some doubt; see the notes after the results.", "structure": {"cell": {"a": 8.892, "c": 5.09}, "sites": [["Yb", "2a", 0, 0, 0], ["Mn", "8f", 0.25, 0.25, 0.25], ["Al", "8i", 0.3414, 0, 0], ["Al", "8j", 0.2789, 0.5, 0]], "relaxed_in": "r²SCAN", "starting_structure": "a calculated one from the Materials Project"}, "values": {"filled_shells": {"Yb 5d": {"electrons_per_atom": 2.3, "centre_eV": -3.05, "lower_mark_eV": -7.4, "upper_mark_eV": -0.6}, "Yb 4f": {"electrons_per_atom": 13.7, "centre_eV": -0.34, "lower_mark_eV": -0.5, "upper_mark_eV": -0.2}, "Mn 3d": {"electrons_per_atom": 5.8, "centre_eV": -2.36, "lower_mark_eV": -4.0, "upper_mark_eV": -0.6}, "Al 3p": {"electrons_per_atom": 2.2, "centre_eV": -3.54, "lower_mark_eV": -7.5, "upper_mark_eV": -0.8}}, "states_at_the_fermi_level_per_eV_per_atom": 0.56, "mean_states_per_eV_per_atom_in_ranges_from_the_fermi_level": {"−1.5 to 0 eV": 1.32, "−0.3 to 0 eV": 1.48, "0 to 0.3 eV": 0.36, "0 to 1.5 eV": 0.55}, "shares_at_the_fermi_level_percent": {"Mn 3d": 44, "Al 3p": 21, "Yb 4f": 21, "Yb 5d": 5, "the rest": 9}, "states_at_the_fermi_level_per_eV_per_atom_of_its_element": {"Yb 5d": 0.33, "Yb 4f": 1.54, "Mn 3d": 0.79, "Al 3p": 0.2}}, "ground_state": {"method": "r²SCAN", "program": "our DFT code", "energy_above_hull_meV_per_atom": 1, "magnetic_order": "antiferromagnetic"}, "notes_on_the_results": {"notes": ["Within 1.5 eV of the Fermi level the density of states, per eV and atom and averaged over about 0.1 eV, is highest (4.59) at −0.35 eV. It stays above half of that from −0.47 to −0.23 eV. Within 1.5 eV of the Fermi level it is lowest (0.29) at +0.30 eV.", "The remaining notes are on the crystal's structure and ground state.", "A non-collinear magnetic order, of which none was calculated, is likely to be lower.", "Against the structure on which the magnetic orders were first compared, the lowest one's relaxation strains the crystal by up to 2.3%.", "Spin–orbit coupling takes the ground state's density of states at the Fermi level from 0.56 to 0.77 per eV per atom. So large a change may come from a sharp peak, and is then unreliable."]}, "run_times": {"this_property": ["Our DFT code, r²SCAN single point with density of states (26 atoms, 112 k-points, 832-point k-mesh for the density of states, spin-polarised): 3.9 min on 16 vCPUs (AMD EPYC)."]}}